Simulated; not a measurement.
{"formula": "Ag2SiS3", "space_group": "P2_1/c", "property": "electronic permittivity and Born charges", "method": {"name": "HSE06 perturbation theory, with the ions held, on the structure from r²SCAN", "program": "dft", "known_error": "In our tests of HSE06 on 19 crystals without moments, the electronic permittivity was typically 2% from the measured one, and at worst 35% too low."}, "notes": ["The indices and the reflectance, at normal incidence, hold well below the gap and above the vibrations, and the polarisability is by Clausius and Mossotti's relation. A single permittivity is a mean over directions, and the single index and the reflectance follow from the mean electronic permittivity. The principal indices are listed lowest first, and the birefringence is their spread.", "Tensors have x along a and y in the plane of a and b, and a Born tensor is that of the atom at its site's listed position, with a row for each direction of the field. An element's sites are numbered in the structure's order.", "The structure's stability wasn't tested in HSE06.", "The remaining notes are on the crystal's structure and ground state.", "r²SCAN puts Cu's and Ag's filled d levels too high, so such a compound's gap is typically 0.6 to 1.1 eV too narrow, and can close."], "caution": "The crystal's structure or ground state is in some doubt; see the notes after the results.", "structure": {"cell": {"a": 6.642, "b": 6.657, "c": 13.241, "beta": 118.19}, "sites": [["Ag", "4e", 0.0089, 0.1092, 0.3931], ["Ag", "4e", 0.2559, 0.5299, 0.7522], ["Si", "4e", 0.3447, 0.6547, 0.4995], ["S", "4e", 0.0589, 0.7499, 0.3485], ["S", "4e", 0.3478, 0.1705, 0.0199], ["S", "4e", 0.391, 0.7035, 0.1501]], "relaxed_in": "r²SCAN", "starting_structure": "a calculated one from the Materials Project"}, "values": {"electronic_permittivity": 5.42, "refractive_index": 2.33, "principal_refractive_indices": [2.291, 2.345, 2.347], "birefringence": 0.056, "reflectance_below_the_gap": 0.159, "electronic_polarisability_Å3_per_formula_unit": 18.3, "electronic_permittivity_tensor": [[5.46, 0, 0.09], [0, 5.51, 0], [0.09, 0, 5.29]], "born_charges_e": [{"site": "Ag1", "mean": 1.1, "tensor": [[1.14, -0.07, 0.05], [-0.05, 1.16, 0], [-0.06, -0.01, 0.99]]}, {"site": "Ag2", "mean": 1.21, "tensor": [[1.25, 0.01, 0.06], [0, 1.26, 0.06], [-0.06, 0.02, 1.11]]}, {"site": "Si", "mean": 2.63, "tensor": [[2.38, -1.17, -0.34], [-1.14, 2.4, -0.34], [0.36, 0.1, 3.1]]}, {"site": "S1", "mean": -1.76, "tensor": [[-1.37, 0.12, -0.3], [0.16, -1.55, 0.37], [-0.37, 0.28, -2.37]]}, {"site": "S2", "mean": -1.52, "tensor": [[-1.91, -0.3, 0.08], [-0.3, -1.93, -0.12], [-0.19, 0.13, -0.71]]}, {"site": "S3", "mean": -1.65, "tensor": [[-1.48, -0.19, 0.45], [-0.15, -1.34, 0.38], [0.32, 0.37, -2.13]]}]}, "ground_state": {"method": "r²SCAN", "program": "dft", "energy_above_hull_meV_per_atom": 3, "magnetic_order": "none"}, "notes_on_the_results": {"notes": ["The field's k-mesh was a little too coarse. So the response is corrected by two thirds of the change that r²SCAN shows from that mesh to a converged one, since HSE06's electronic permittivity changed by about that share in our tests. Uncorrected, its mean is 5.25.", "The remaining notes are on the crystal's structure and ground state.", "Learned potentials relaxed some other structures of this formula and put them higher, and DFT didn't calculate them, so one may still be lower."]}, "run_times": {"this_property": ["HSE06 single point (24 atoms, 8 k-points): 69 s on 16 vCPUs (AMD EPYC).", "HSE06 DFPT permittivity and Born charges with their ground state (24 atoms, 8 k-points): 29 min on 16 vCPUs (AMD EPYC).", "r²SCAN DFPT permittivity and Born charges with their ground state, 2 runs (24 atoms): 2.6 min (8 k-points) and 11 min (36 k-points, 256-point k-mesh for the field's response in a reduced basis) on 16 vCPUs (AMD EPYC).", "Together these used 11 vCPU-hours."]}}